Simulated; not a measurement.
{"formula": "Na3Nd2HoSe6", "space_group": "C2/m", "property": "relaxed structure and formation energy", "method": {"name": "r²SCAN+rVV10", "program": "our DFT code"}, "notes": ["A learned potential took the relaxation's first steps, and DFT finished it. No distortion of lower symmetry was looked for, except any that an order of spins or orbitals brings, so the crystal may be unstable against one.", "The hull is built from a list of measured and predicted phases of these elements, in the same method. Most of those were relaxed by a learned potential and then loosely by DFT, which in a few left the potential's cell as it was.", "A label such as Na1 counts that element's sites, in the structure's order.", "The formation energy is relative to bcc Na, double hcp Nd, hcp Ho (taken without spin, though weak 5d moments would lower that metal by about 20 meV per atom in r²SCAN with 4f frozen) and trigonal Se.", "Our list of phases has no other structure of this formula, so none was compared.", "Nd and Ho are calculated as trivalent, with their 4f electrons held in the core, so those moments and levels are left out. Their PAW files are pslibrary's, regenerated with an added f projector that was set by agreement with VASP.", "Holding 4f in the core leaves false steps in formation energy from one lanthanide to the next. The energy above the hull mostly cancels these steps. A frozen 4f shell overstates the lanthanides' contraction. In our r²SCAN tests against measured cells, insulators' volumes were typically 2% too large with Pr or Nd and 1 to 2% too small with Dy to Tm, against 0.5% too large with Y, La or Lu.", "The gap in r²SCAN+rVV10 is usually too narrow, but the 4f levels that are left out, above all Pr's and Tb's, can really lie inside a wide gap, and make the real one narrower still."], "values": {"formation_energy_eV_per_atom": -1.967, "energy_above_hull_meV_per_atom": 4, "band_gap_eV": 2.11, "gap_is_direct": false, "least_direct_gap_eV": 2.47, "density_g_per_cm3": 5.27, "volume_Å3_per_atom": 26.18, "magnetic_order_without_4f_moments": "none", "dimensions_of_bonding": 3, "is_polar": false, "nearest_neighbours_Å": {"Ho–Se": 2.86, "Nd–Se": 2.95, "Na–Se": 2.99}, "neighbours": {"Na1": "6 Se (4 at 2.99 and 2 at 3.08 Å) [NaSe₆ octahedron, angles 86 to 94°]", "Na2": "6 Se (2 at 2.99, 2 at 3.01 and 2 at 3.06 Å) [NaSe₆ octahedron, angles 86 to 93°]", "Nd": "6 Se at 2.95 Å [NdSe₆ octahedron, angles 86 to 92°]", "Ho": "6 Se at 2.86 Å [HoSe₆ octahedron]", "Se1": "1 Ho at 2.86 Å, 2 Nd at 2.95 Å and 3 Na (2 at 3.01 and 1 at 3.08 Å)", "Se2": "1 Ho at 2.86 Å, 2 Nd at 2.95 Å and 3 Na (2 at 2.99 and 1 at 3.06 Å)"}, "lowest_mixture_of_other_formulas": [{"formula": "NaNdSe2", "space_group": "R-3m", "share_of_atoms": 0.667, "formation_energy_eV_per_atom": -1.959, "structure_is_from": "the Materials Project"}, {"formula": "NaHoSe2", "space_group": "R-3m", "share_of_atoms": 0.333, "formation_energy_eV_per_atom": -1.994, "structure_is_from": "the Materials Project"}], "energy_above_that_mixture_meV_per_atom": 4}, "structure": {"cell": {"a": 7.264, "b": 12.582, "c": 7.29, "beta": 109.43}, "sites": [["Na", "2a", 0, 0, 0], ["Na", "4g", 0, 0.332, 0], ["Nd", "4h", 0, 0.1664, 0.5], ["Ho", "2d", 0, 0.5, 0.5], ["Se", "4i", 0.2553, 0, 0.7369], ["Se", "8j", 0.2411, 0.338, 0.7376]], "relaxed_in": "r²SCAN+rVV10", "before_relaxation": {"source": "a calculated one from the Alexandria database", "space_group": "C2/m", "cell": {"a": 7.332, "b": 12.699, "c": 7.431, "beta": 109.24}, "sites": [["Na", "2a", 0, 0, 0], ["Na", "4g", 0, 0.3325, 0], ["Nd", "4h", 0, 0.1665, 0.5], ["Ho", "2d", 0, 0.5, 0.5], ["Se", "4i", 0.2535, 0, 0.7329], ["Se", "8j", 0.2401, 0.3377, 0.7338]]}}, "notes_on_the_results": {"notes": ["Through its 6 Se, each Na shares edges with 6 Na, 4 Nd and 2 Ho, and corners with 4 Nd and 2 Ho. Through its 6 Se, Nd shares edges with 6 Na, 3 Nd and 3 Ho, and corners with 6 Na. Through its 6 Se, Ho shares edges with 6 Na and 6 Nd, and corners with 6 Na.", "No moments survive from a start with parallel spins.", "The band gap is indirect, from Γ to the zone-boundary point k = (0, 1, 0). The least direct gap lies at the zone-boundary point k = (0.5, 0.5, −0.5). Here k is in the reciprocal axes of the conventional cell."], "on_the_method": {"known_error": "On compounds with a large volume per atom in our tests, it missed measured formation enthalpies by 0.06 eV per atom and volumes by 1.7% on average. Its competing phases and elements may have used any of our builds. Put on one zero, their energies agreed within 0.13 meV per atom in nine of ten, but about one magnetic run in fifty ended in another state."}}, "run_times": {"relaxation_and_ground_state": ["The learned potential PET-OMat, first guess at the structure, which DFT may not use (12 atoms): 6 s on 4 vCPUs (Intel Xeon).", "Our DFT code, r²SCAN+rVV10 single point (12 atoms, 40 k-points, spin-polarised): 34 s on 4 vCPUs (Intel Xeon).", "Our DFT code, r²SCAN+rVV10 single point (12 atoms, 5×5×5 k-mesh): 11 s on 16 vCPUs (Intel Xeon).", "Our DFT code, r²SCAN+rVV10 relaxation (12 atoms, 40 k-points, 5 steps): 13 s on 16 vCPUs (Intel Xeon).", "Our DFT code, r²SCAN+rVV10 single point with band energies, 2 runs (12 atoms, 36 k-points): 8 s (bands at 48 k-points) and 11 s (bands at 79 k-points) on 16 vCPUs (Intel Xeon).", "Our DFT code, r²SCAN+rVV10 single point with band energies (12 atoms, 36 k-points, bands at 15 k-points): 22 s on 4 vCPUs (Intel Xeon).", "Together these used 16 vCPU-minutes."]}}